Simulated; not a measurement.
{"formula": "LiTaO3", "space_group": "R3c", "property": "sound speeds, the Debye temperature, and rough estimates of the thermal conductivity", "method": {"name": "Christoffel's equation for sound, starting from the crystal as relaxed in vdW-DF2", "program": "VASP 6.6.1", "run_in": "vdW-DF2", "by_quantity": ["Debye temperature, longitudinal speed of sound, transverse speed of sound: vdW-DF2, from the elastic constants"], "in_general": "The elastic constants, from strained cells in the ground state's own method, give the speeds and the Debye temperature. Cahill's model gives the conductivity of a glass, and Slack's formula a rough one for the crystal, with no scattering calculated and the anharmonicity guessed from Poisson's ratio. In our test on 51 measured crystals, with r²SCAN's elastic constants, Slack's was typically off by a factor of 2.6, either way. The ground state's own program gives the stresses. Our own scripts fit the elastic constants to them, and apply the published formulas."}, "values": {"longitudinal_sound_speed_of_a_polycrystal_in_km/s": 5.77, "shear_sound_speed_of_a_polycrystal_in_km/s": 3.42, "Debye_mean_of_the_sound_speeds_in_km/s": 3.79, "highest_sound_speed_in_any_direction_in_km/s": 5.96, "lowest_sound_speed_in_any_direction_in_km/s": 3.31, "acoustic_impedance_of_a_polycrystal_in_MRayl": 40.4, "Debye_temperature_from_the_elastic_constants_in_K": 504, "least_lattice_thermal_conductivity_at_300_K_by_Cahill's_model_in_W/(m_K)": 1.19, "lattice_thermal_conductivity_at_300_K_by_Slack's_formula_in_W/(m_K)": 16.1}, "structure": {"cell": {"a": 5.237, "c": 14.123}, "sites": [["Li", "6a", 0, 0, 0], ["Ta", "6a", 0, 0, 0.2223], ["O", "18b", 0.0442, 0.3412, 0.2921]], "relaxed_in": "vdW-DF2", "starting_structure": "a measured one from the Crystallography Open Database"}, "notes_on_the_results": {"notes": ["Sound, from the elastic constants by VASP's vdW-DF2: in a polycrystal 5.77 km/s lengthwise and 3.42 in shear, from a bulk modulus of 123 GPa, a shear modulus of 82.1 GPa and a density of 7.01 g/cm³. Its acoustic impedance is 40.4 MRayl.", "The three waves' speeds in km/s are 5.65, 3.59 and 3.31 along a; 5.96, 3.44 and 3.44 along c. Over all directions they range from 3.31 to 5.96.", "Debye temperature: 504 K, from a mean speed of 3.79 km/s, which is over the single crystal's directions and weights the slowest waves most.", "Cahill's model gives 1.19 W/(m K) at 300 K for the conductivity that its lattice would have as a glass, which is roughly the least that it could have.", "Slack's formula gives 16 W/(m K) at 300 K, for 10 atoms in the primitive cell and a Grüneisen parameter of 1.40, which is only guessed from Poisson's ratio, 0.23. No scattering of phonons was calculated."]}, "run_times": {"this_calculation": ["The learned potential PET-OMat, finite-difference Hessian to precondition DFT's relaxation, 5 runs (10 atoms): 10 to 11 s each on 4 vCPUs (AMD EPYC), summing to 53 s.", "VASP, vdW-DF2 relaxation in a fixed cell for the elastic constants, 5 runs (10 atoms, 196 k-points): from 1.7 min (3 steps) to 5.7 min (5 steps) on 16 vCPUs, summing to 21 min.", "Together these used 5.6 vCPU-hours."]}}